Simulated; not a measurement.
{"formula": "MgMoPt6", "space_group": "P4/mmm", "property": "relaxed structure and formation energy", "method": {"name": "r²SCAN", "program": "our DFT code", "known_error": "On alloys and other crystals with few anions or none in our tests, it missed measured formation enthalpies by 0.05 eV per atom and volumes by 1.5% on average. Its competing phases and elements may have used any of our builds. Put on one zero, their energies agreed within 0.13 meV per atom in nine of ten, but about one magnetic run in fifty ended in another state."}, "notes": ["A learned potential took the relaxation's first steps, and DFT finished it. No distortion of lower symmetry was looked for, except any that an order of spins or orbitals brings, so the crystal may be unstable against one.", "The values with spin–orbit coupling rest on a further run, with no atom moved and the spins started along c. All the others leave it out. In our tests on six compounds, our DFT code and VASP differed by 0.01 eV per atom on average in the coupling's effect on the formation energy.", "The hull is built from a list of measured and predicted phases of these elements, in the same method. Most of those were relaxed by a learned potential and then loosely by DFT, which in a few left the potential's cell as it was.", "In our tests the cohesive energies of 22 transition metals missed by 0.4 eV per atom on average, and a compound carries its elements' errors in proportion.", "The states at the Fermi level are averaged over about 0.1 eV.", "A label such as Pt1 counts that element's sites, in the structure's order.", "The formation energy is relative to hcp Mg, bcc Mo and fcc Pt.", "Our list of phases has no other structure of this formula, so none was compared.", "r²SCAN can give a metal moments that are too large, or that the real one lacks, and can choose the wrong order."], "caution": "Some of these results are doubtful; see the notes after them.", "structure": {"cell": {"a": 3.931, "c": 7.873}, "sites": [["Mg", "1a", 0, 0, 0], ["Mo", "1b", 0, 0, 0.5], ["Pt", "1c", 0.5, 0.5, 0], ["Pt", "1d", 0.5, 0.5, 0.5], ["Pt", "4i", 0, 0.5, 0.2567]], "relaxed_in": "r²SCAN", "before_relaxation": {"source": "a calculated one from the Open Quantum Materials Database", "space_group": "P4/mmm", "cell": {"a": 3.954, "c": 7.911}, "sites": [["Mg", "1a", 0, 0, 0], ["Mo", "1b", 0, 0, 0.5], ["Pt", "1c", 0.5, 0.5, 0], ["Pt", "1d", 0.5, 0.5, 0.5], ["Pt", "4i", 0, 0.5, 0.2568]]}}, "values": {"formation_energy_eV_per_atom": -0.481, "energy_above_hull_meV_per_atom": 1, "cohesive_energy_eV_per_atom": 5.66, "band_gap_eV": 0.0, "states_at_fermi_level_per_eV_per_atom": 0.52, "unenhanced_sommerfeld_coefficient_mJ_per_K2_per_mol_of_atoms": 1.24, "density_g_per_cm3": 17.62, "volume_Å3_per_atom": 15.21, "magnetic_order": "antiferromagnetic", "kind_of_order_is_decided_in_this_method": false, "net_moment_μB_per_formula_unit": 0.0, "formation_energy_with_spin_orbit_eV_per_atom": -0.462, "band_gap_with_spin_orbit_eV": 0.0, "states_at_fermi_level_with_spin_orbit_per_eV_per_atom": 0.51, "dimensions_of_bonding": 3, "is_polar": false, "nearest_neighbours_Å": {"Mo–Pt": 2.74, "Pt–Pt": 2.74, "Mg–Pt": 2.78}, "neighbours": {"Mg": "12 Pt (4 at 2.78 and 8 at 2.82 Å) [cuboctahedron]", "Mo": "12 Pt (8 at 2.74 and 4 at 2.78 Å) [cuboctahedron]", "Pt1": "4 Mg at 2.78 Å and 8 Pt at 2.82 Å [cuboctahedron]", "Pt2": "8 Pt at 2.74 Å and 4 Mo at 2.78 Å [cuboctahedron]", "Pt3": "2 Mo at 2.74 Å, 8 Pt (2 at 2.74, 4 at 2.78 and 2 at 2.82 Å) and 2 Mg at 2.82 Å [cuboctahedron]"}, "shortest_distances_of_other_pairs_Å": {"Mg–Mg": 3.93, "Mo–Mo": 3.93, "Mg–Mo": 3.94}, "lowest_mixture_of_other_formulas": [{"formula": "Mg2MoPt9", "space_group": "P4/mmm", "share_of_atoms": 0.75, "formation_energy_eV_per_atom": -0.536, "structure_is_from": "Alexandria"}, {"formula": "MoPt4", "space_group": "I4/m", "share_of_atoms": 0.156, "formation_energy_eV_per_atom": -0.279, "structure_is_by_analogy": true}, {"formula": "MoPt2", "space_group": "Immm", "share_of_atoms": 0.094, "formation_energy_eV_per_atom": -0.387, "structure_is_from": "the Materials Project"}], "energy_above_that_mixture_meV_per_atom": 1}, "notes_on_the_results": {"notes": ["The relaxed crystal is itself among the listed phases, one from OQMD.", "The magnetic order is undecided, since the lowest states are too close to rank with confidence."]}, "run_times": {"relaxation_and_ground_state": ["The learned potential PET-MAD, first guess at the structure, which DFT may not use (8 atoms): 16 s on 4 vCPUs (AMD EPYC).", "Our DFT code, r²SCAN single point, 14 runs: from 7 s (8 atoms, 294 k-points, light settings) to 41 s (8 atoms, 784 k-points, spin-polarised) on 4 vCPUs, summing to 4.7 min.", "Our DFT code, r²SCAN single point, 3 runs (spin-polarised): from 23 s (32 atoms, 98 k-points, light settings) to 38 s (32 atoms, 108 k-points, light settings) on 16 vCPUs (AMD EPYC), summing to 93 s.", "Our DFT code, r²SCAN relaxation (8 atoms, 294 k-points, 5 steps): 17 s on 4 vCPUs (AMD EPYC).", "Our DFT code, r²SCAN single point (16 atoms, 147 k-points, spin-polarised, light settings): 96 s on 4 vCPUs (Intel Xeon).", "Our DFT code, r²SCAN single point, 2 runs (16 atoms, spin-polarised, light settings): 29 s (192 k-points) and 35 s (150 k-points) on 16 vCPUs (AMD EPYC).", "Our DFT code, r²SCAN single point with band energies (16 atoms, 392 k-points, bands at 111 k-points, spin-polarised): 44 s on 16 vCPUs (AMD EPYC).", "Our DFT code, r²SCAN single point with density of states (16 atoms, 98 k-points, 784-point k-mesh for the density of states, spin-polarised): 22 s on 16 vCPUs (AMD EPYC).", "Our DFT code, r²SCAN+SOC single point with density of states (16 atoms, 98 k-points, 784-point k-mesh for the density of states): 53 s on 16 vCPUs (AMD EPYC).", "Together these used 1.7 vCPU-hours."]}}